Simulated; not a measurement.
{"material": "HfO2 with Gd on 6.25% of the cation sites and compensating vacancies on 1.56% of the O sites, as a (111) film at 0% biaxial strain", "series": ["Fluorite oxides with 2 Gd on cation sites and 1 anion vacancy, in a cell of 32 formula units, as a (111) film at 0% strain: the host changes", "HfO2 with 2 X on cation sites and 1 anion vacancy, in a cell of 32 formula units, as a (111) film at 0% strain: the element X changes", "HfO2 with 2n Gd on cation sites and n anion vacancies, in a cell of 32 formula units, as a (111) film at 0% strain: the number n changes", "HfO2 with 2 Gd on cation sites and 1 anion vacancy, in a cell of 32 formula units, as a (111) film: the strain changes"], "method": "Plane-wave PAW DFT in our DFT code, with static nuclei, in a neutral periodic cell of 32 formula units, Hf30Gd2O63. Structures were searched with the learned potential PET-MAD, which also proposed the steps, and relaxed on r²SCAN+rVV10's forces at the k-point (¼, ¼, ¼). Values in r²SCAN, PBEsol and LDA are each relaxed again in that functional, on its own lattice, and HSE06's are single points on the r²SCAN+rVV10 structures. Energies, gaps and charges are taken on four k-points that include Γ, after a search for lower electronic states, which also tries spin in the main method, and in the others if the gap is narrow. A gap is between the last filled and the first empty level there, a defect's included. The smooth cutoff is centred at 570 eV, or 510 eV in HSE06. The film is a bulk cell with no surfaces, whose plane is held at this strain from the same composition's stress-free polar phase (positive is tensile). It can stretch and shear out of that plane. The polar phase's long axis is a, its polar and spacer layers alternate along b, and its polar axis is c. Space groups are those of the pure oxides. Each phase was tested for a plateau by relaxing its atoms further, towards 0.001 eV/Å, and then its cell if they moved, and any fall of over 0.5 meV per formula unit was kept. The cations are in one fixed quasi-random arrangement. The 4f shell of Gd is held in the core. Coordinations are Hoppe's effective ones, with their weighted bond lengths. PET-MAD tried each compensating vacancy or guest anion on each site in turn, separately in each stress-free phase. The search for the tetragonal phase leans against forms in which Hf and Zr lose their eighth bond, and of two searches for a sevenfold phase, one that keeps it whole is preferred to one that half collapses. Each rival phase is clamped to the same plane, in the lowest of the orientations that fit it best. The polar phase has the film's named orientation, and is listed again in its own lowest one, which is the fair match for its rivals. Lattices are in the first one's axes. The orientations that are tried follow the pure phase's shape and symmetry, so with dopants or vacancies an untried one can lie lower. The other methods keep the main one's orientations, which needn't be their lowest, as the functionals differ in how far they favour a denser one. A phase that wasn't found may last in an orientation that fits less well. Two cells' levels are lined up by the mean electrostatic potential at their O atoms. There is no vibrational, surface or interface energy.", "known_errors": ["The checks against measurements give mean differences, for r²SCAN+rVV10 unless another method is named. Our marks were set beforehand. A value's is in brackets, and changes between compositions or stresses have to be within 50% of their size, with 80% going the right way.", "The polar phase's lattice constants, against measured ones of HfO2 with Ce, Y or Zr and of ZrO2: 0.6% off on 16 values (mark 1%). This met our marks.", "The HSE06 gap, against a film of Hf0.5Zr0.5O2: 6% too high on 1 value (mark 10%). This met our marks.", "The tetragonal phase's energy over the monoclinic's at 0 K, against the heats of that change in hot HfO2 and ZrO2: 28% too high on 2 values (mark 30%); the change is 98% off. This missed our marks.", "Whether the dopants with which one lab found a high remanent polarisation (Y, La, Sr, Ba, Nd, Sm and Er) favour polar over monoclinic HfO2, at 6.25%, more than those with a low one (Al, Ga, In, Mg, Co and Ni): 42 of 42 pairs go the right way. This met our marks. The order within either group wasn't tested.", "Which way HfO2's phases move with more Y, Sr, Ba, Mg or Ce, against experiment: 5 of 6 go the right way. This met our marks. The wrong one is Mg's.", "Other dopants weren't checked, nor the effects of vacancies or strain.", "VASP's r²SCAN+rVV10 differs by 6% on 23 energies (of 36 meV per formula unit on average).", "In undoped crystals, on 33 energies (of 47 meV per formula unit on average), the differences from the RPA are 6% for r²SCAN+rVV10, 33% for r²SCAN, 13% for PBEsol, 35% for LDA and 50% for HSE06.", "A doped cell's stress-free phases are searched twice, the second time harder. So a lower form may remain.", "Another quasi-random arrangement of the dopants changed 84 energies between phases by 24% on average, and 28 meV per formula unit at most."], "doubts": ["Some of these results are doubtful; see the notes after them."], "energy_over_the_polar_phase_meV_per_formula_unit": {"monoclinic (P2₁/c)": {"r²SCAN+rVV10": 41.4, "r²SCAN": 22.1, "PBEsol": 31.5, "LDA": 50.7, "HSE06": 7.5, "methods_agree_on_the_sign": "yes"}, "antipolar orthorhombic (Pbca)": {"r²SCAN+rVV10": -15.2, "r²SCAN": -12.9, "PBEsol": -11.3, "LDA": -10.8, "HSE06": -10.9, "methods_agree_on_the_sign": "yes"}, "tetragonal (P4₂/nmc)": {"r²SCAN+rVV10": 38.8, "r²SCAN": 38.4, "PBEsol": 34.3, "LDA": 27.2, "HSE06": 35.2, "methods_agree_on_the_sign": "yes"}, "best-oriented polar": {"r²SCAN+rVV10": 0.0, "r²SCAN": 0.0, "PBEsol": 0.0, "LDA": 0.0, "HSE06": 0.0, "methods_agree_on_the_sign": "too close to tell"}}, "lowest_of_these": {"r²SCAN+rVV10": "antipolar", "r²SCAN": "antipolar", "PBEsol": "antipolar", "LDA": "antipolar", "HSE06": "antipolar"}, "changes": {"from": "HfO2 with Gd on 6.25% of the cation sites and compensating vacancies on 1.56% of the O sites, stress-free", "the monoclinic (P2₁/c) phase's energy over that of the polar phase in the film's named orientation, in meV per formula unit": {"r²SCAN+rVV10": 71.1, "r²SCAN": 70.6, "PBEsol": 79.2, "LDA": 85.4, "HSE06": 66.9, "methods_agree_on_the_sign": "yes"}, "the antipolar orthorhombic (Pbca) phase's energy over that of the polar phase in the film's named orientation, in meV per formula unit": {"r²SCAN+rVV10": -0.2, "r²SCAN": -0.4, "PBEsol": -0.2, "LDA": 0.0, "HSE06": -0.9, "methods_agree_on_the_sign": "too close to tell"}, "the tetragonal (P4₂/nmc) phase's energy over that of the polar phase in the film's named orientation, in meV per formula unit": {"r²SCAN+rVV10": -1.6, "r²SCAN": 1.9, "PBEsol": -2.3, "LDA": 2.3, "HSE06": -2.7, "methods_agree_on_the_sign": "no", "note": "The other case's record lists a doubt on this."}, "the polar phase's gap, in eV": {"r²SCAN+rVV10": -0.01, "r²SCAN": 0.0, "PBEsol": 0.0, "LDA": 0.0, "HSE06": 0.0, "methods_agree_on_the_sign": "too close to tell"}, "the polar phase's last filled and first empty levels, in eV": {"HSE06": [0.0, 0.0]}}, "phases": {"polar orthorhombic (Pca2₁)": {"search": "PET-MAD relaxed 17 starts, of which 17 kept this phase, and r²SCAN+rVV10 refined 1.", "r²SCAN+rVV10": {"a_b_c_A": [5.246, 5.038, 5.082], "volume_per_cation_site_A3": 33.58, "by_element": {"Gd": {"coordination": 6.4, "bond_A": 2.291, "bader_charge_e": 2.2}, "Hf": {"coordination": 6.7, "bond_A": 2.129, "bader_charge_e": 2.73}, "O": {"coordination": 3.4, "bond_A": 2.134, "bader_charge_e": -1.37}}, "mean_anion_shifts_from_fluorite_A": {"tetragonal_along_a": 0.344, "polar_along_c": 0.273, "antipolar_along_c": 0.273}, "mean_stress_in_the_plane_GPa": 0.2, "rms_shift_from_the_pure_phase_A": 0.1}, "r²SCAN": {"a_b_c_A": [5.262, 5.052, 5.098]}, "PBEsol": {"a_b_c_A": [5.242, 5.038, 5.08]}, "LDA": {"a_b_c_A": [5.194, 4.998, 5.035]}, "gap_eV": {"r²SCAN+rVV10": 3.8, "r²SCAN": 3.88, "PBEsol": 3.4, "LDA": 3.36, "HSE06": 4.91}, "lowest_sites_found": [{"what": "anion vacancy", "bonded_sites": ["Gd", "Hf", "Hf"], "nearest_dopant_A": 2.0}]}, "monoclinic (P2₁/c)": {"search": "PET-MAD relaxed 18 starts, of which 18 kept this phase, and r²SCAN+rVV10 refined 2.", "r²SCAN+rVV10": {"a_b_c_A": [5.082, 5.176, 5.375], "angles_deg": [85.3, 88.6, 90.3], "volume_per_cation_site_A3": 35.22, "by_element": {"Gd": {"coordination": 6.6, "bond_A": 2.315, "bader_charge_e": 2.22}, "Hf": {"coordination": 6.2, "bond_A": 2.115, "bader_charge_e": 2.73}, "O": {"coordination": 3.2, "bond_A": 2.125, "bader_charge_e": -1.37}}, "mean_stress_in_the_plane_GPa": 3.2}, "r²SCAN": {"a_b_c_A": [5.091, 5.195, 5.407], "angles_deg": [85.1, 88.5, 90.4]}, "PBEsol": {"a_b_c_A": [5.08, 5.179, 5.382], "angles_deg": [85.2, 88.4, 90.3]}, "LDA": {"a_b_c_A": [5.042, 5.127, 5.306], "angles_deg": [85.6, 88.7, 90.3]}, "gap_eV": {"r²SCAN+rVV10": 4.46, "r²SCAN": 4.52, "PBEsol": 4.01, "LDA": 3.94, "HSE06": 5.58}, "last_filled_and_first_empty_levels'_shifts_from_the_polar_phase_eV": {"HSE06": [-0.05, 0.62]}, "lowest_sites_found": [{"what": "anion vacancy", "bonded_sites": ["Hf", "Hf", "Hf"], "nearest_dopant_A": 3.6}]}, "antipolar orthorhombic (Pbca)": {"search": "PET-MAD relaxed 19 starts, of which 19 kept this phase, and r²SCAN+rVV10 refined 2.", "r²SCAN+rVV10": {"a_b_c_A": [5.231, 5.043, 5.075], "angles_deg": [89.9, 90.2, 90.2], "volume_per_cation_site_A3": 33.47, "by_element": {"Gd": {"coordination": 6.9, "bond_A": 2.315, "bader_charge_e": 2.21}, "Hf": {"coordination": 6.7, "bond_A": 2.128, "bader_charge_e": 2.73}, "O": {"coordination": 3.4, "bond_A": 2.134, "bader_charge_e": -1.37}}, "mean_stress_in_the_plane_GPa": 0.5}, "r²SCAN": {"a_b_c_A": [5.243, 5.058, 5.09], "angles_deg": [89.9, 90.3, 90.2]}, "PBEsol": {"a_b_c_A": [5.227, 5.042, 5.073], "angles_deg": [89.9, 90.2, 90.2]}, "LDA": {"a_b_c_A": [5.183, 5.001, 5.028], "angles_deg": [90.0, 90.2, 90.1]}, "gap_eV": {"r²SCAN+rVV10": 4.47, "r²SCAN": 4.54, "PBEsol": 3.97, "LDA": 3.93, "HSE06": 5.58}, "last_filled_and_first_empty_levels'_shifts_from_the_polar_phase_eV": {"HSE06": [-0.12, 0.56]}, "lowest_sites_found": [{"what": "anion vacancy", "bonded_sites": ["Hf", "Hf", "Hf", "Hf"], "nearest_dopant_A": 4.1}]}, "tetragonal (P4₂/nmc)": {"search": "PET-MAD relaxed 27 starts, of which 27 kept this phase, and r²SCAN+rVV10 refined 4.", "r²SCAN+rVV10": {"a_b_c_A": [5.095, 5.08, 5.167], "angles_deg": [88.5, 90.7, 91.3], "volume_per_cation_site_A3": 33.42, "by_element": {"Gd": {"coordination": 7.6, "bond_A": 2.341, "bader_charge_e": 2.22}, "Hf": {"coordination": 6.6, "bond_A": 2.135, "bader_charge_e": 2.73}, "O": {"coordination": 3.4, "bond_A": 2.145, "bader_charge_e": -1.37}}, "mean_stress_in_the_plane_GPa": 0.3, "rms_shift_from_the_pure_phase_A": 0.25, "share_of_Hf_and_Zr_with_eight_bonds_of_those_that_vacancies_allow": 0.5}, "r²SCAN": {"a_b_c_A": [5.102, 5.093, 5.219], "angles_deg": [88.1, 90.4, 91.4]}, "PBEsol": {"a_b_c_A": [5.092, 5.079, 5.163], "angles_deg": [88.5, 90.8, 91.3]}, "LDA": {"a_b_c_A": [5.05, 5.039, 5.105], "angles_deg": [88.7, 90.9, 91.2]}, "gap_eV": {"r²SCAN+rVV10": 4.96, "r²SCAN": 4.85, "PBEsol": 4.4, "LDA": 4.35, "HSE06": 6.14}, "last_filled_and_first_empty_levels'_shifts_from_the_polar_phase_eV": {"HSE06": [-0.08, 1.15]}, "lowest_sites_found": [{"what": "anion vacancy", "bonded_sites": ["Hf", "Hf", "Hf", "Hf"], "nearest_dopant_A": 4.1}]}, "non-polar orthorhombic (Pbcn)": {"search": "PET-MAD relaxed 2 starts, of which 0 kept this phase, and r²SCAN+rVV10 refined 1.", "not_found": "In r²SCAN+rVV10 it relaxed to a structure nearer to the monoclinic phase. It ended 0.30 Å rms from the pure monoclinic phase, with 5 atoms over 0.7 Å from its sites, and 41% of the way to the polar phase. That end lies at +49.4 meV per formula unit from the polar phase."}, "best-oriented polar": {"search": "PET-MAD relaxed 20 starts, of which 20 kept this phase, and r²SCAN+rVV10 refined 2.", "r²SCAN+rVV10": {"a_b_c_A": [5.246, 5.038, 5.082], "volume_per_cation_site_A3": 33.58, "by_element": {"Gd": {"coordination": 6.4, "bond_A": 2.291, "bader_charge_e": 2.2}, "Hf": {"coordination": 6.7, "bond_A": 2.129, "bader_charge_e": 2.73}, "O": {"coordination": 3.4, "bond_A": 2.134, "bader_charge_e": -1.37}}, "mean_stress_in_the_plane_GPa": 0.2}, "r²SCAN": {"a_b_c_A": [5.262, 5.052, 5.098]}, "PBEsol": {"a_b_c_A": [5.242, 5.038, 5.08]}, "LDA": {"a_b_c_A": [5.194, 4.998, 5.035]}, "gap_eV": {"r²SCAN+rVV10": 3.8, "r²SCAN": 3.88, "PBEsol": 3.4, "LDA": 3.36, "HSE06": 4.91}, "last_filled_and_first_empty_levels'_shifts_from_the_polar_phase_eV": {"HSE06": [0.0, 0.0]}}}, "r²SCAN+rVV10_structure_of_the_polar_phase": {"cell_A": [[10.492, 0.004, 0.012], [-0.01, 10.077, 0.012], [-0.01, 0.004, 10.164]], "fractional_positions": {"Gd": "0.0107 0.0037 0.0031; 0.2377 0.5078 0.2548", "Hf": "0.0156 0.0092 0.4989; 0.9810 0.2451 0.2519; 0.9807 0.2422 0.7508; 0.0150 0.5100 0.0002; 0.0156 0.5096 0.5030; 0.9848 0.7411 0.2502; 0.9824 0.7385 0.7483; 0.2346 0.0136 0.2545; 0.2321 0.0050 0.7455; 0.2604 0.2316 0.9816; 0.2644 0.2398 0.5037; 0.2332 0.5090 0.7503; 0.2667 0.7423 0.9984; 0.2662 0.7446 0.5019; 0.5166 0.0083 0.0022; 0.5176 0.0065 0.5032; 0.5018 0.2360 0.2586; 0.4851 0.2414 0.7515; 0.5143 0.5105 0.9958; 0.5134 0.5127 0.4963; 0.4844 0.7459 0.2489; 0.4836 0.7414 0.7497; 0.7396 0.0077 0.2500; 0.7335 0.0081 0.7514; 0.7649 0.2444 0.0007; 0.7675 0.2423 0.5024; 0.7318 0.5127 0.2496; 0.7313 0.5086 0.7471; 0.7668 0.7378 0.9957; 0.7664 0.7427 0.4999", "O": "0.1443 0.1569 0.1296; 0.1167 0.1495 0.3758; 0.1309 0.1440 0.6229; 0.1225 0.1501 0.8660; 0.0609 0.4084 0.1776; 0.1764 0.4072 0.4481; 0.0630 0.4133 0.6889; 0.1885 0.4130 0.9422; 0.1267 0.6573 0.1209; 0.1156 0.6481 0.3787; 0.1340 0.6444 0.6252; 0.1166 0.6407 0.8723; 0.0705 0.9147 0.2038; 0.1887 0.9178 0.4382; 0.0651 0.9085 0.6790; 0.1910 0.9052 0.9199; 0.3856 0.1392 0.1255; 0.3722 0.1098 0.3753; 0.3850 0.1075 0.6244; 0.3683 0.0985 0.8726; 0.4161 0.3544 0.4049; 0.3149 0.3371 0.6831; 0.4282 0.3416 0.9293; 0.3880 0.6135 0.1210; 0.3732 0.6196 0.3806; 0.3816 0.6034 0.6262; 0.3666 0.6065 0.8734; 0.3218 0.8529 0.1728; 0.4333 0.8469 0.4274; 0.3197 0.8398 0.6779; 0.4389 0.8390 0.9294; 0.6373 0.1436 0.1280; 0.6216 0.1425 0.3804; 0.6346 0.1452 0.6284; 0.6124 0.1444 0.8789; 0.5503 0.4099 0.1749; 0.6733 0.4046 0.4235; 0.5637 0.4078 0.6733; 0.6787 0.4089 0.9257; 0.6331 0.6445 0.1242; 0.6169 0.6464 0.3737; 0.6307 0.6440 0.6222; 0.6176 0.6451 0.8722; 0.5678 0.9155 0.1825; 0.6845 0.9095 0.4292; 0.5665 0.9097 0.6799; 0.6833 0.9120 0.9324; 0.8782 0.1166 0.1331; 0.8671 0.1057 0.3790; 0.8834 0.1053 0.6254; 0.8580 0.1139 0.8712; 0.8093 0.3457 0.1806; 0.9285 0.3434 0.4303; 0.8155 0.3420 0.6778; 0.9343 0.3386 0.9326; 0.8806 0.6060 0.1237; 0.8646 0.6057 0.3732; 0.8804 0.6053 0.6237; 0.8646 0.5959 0.8725; 0.8222 0.8449 0.1721; 0.9331 0.8391 0.4321; 0.8142 0.8397 0.6790; 0.9282 0.8250 0.9210"}}, "notes_on_the_results": {"doubts": ["The cell that is listed as the monoclinic phase is strongly distorted, and lies 36% of the way to the tetragonal phase.", "The cell that is listed as tetragonal is so only on average. It has distorted with the cell's own period, and only 50% of the Hf and Zr that could have eight bonds keep them. An undistorted tetragonal phase would lie higher."]}, "run_times": ["one phase's search with PET-MAD, and its r²SCAN+rVV10 relaxations in our DFT code, 5 runs (95 atoms): 980 to 1,539 s each on 4 vCPUs (AMD EPYC).", "one phase's search with PET-MAD, and its r²SCAN+rVV10 relaxations in our DFT code, 5 runs (95 atoms): 1,012 to 1,769 s each on 8 vCPUs (AMD EPYC).", "tighter r²SCAN+rVV10 relaxations of the phases in our DFT code, 6 runs (95 atoms): 65 to 100 s each on 8 vCPUs (AMD EPYC, AMD EPYC 9755).", "one phase's r²SCAN+rVV10 relaxations in our DFT code as a clamped film, with starts and steps from PET-MAD, 6 runs (95 atoms): 266 to 552 s each on 8 vCPUs (AMD EPYC 9755, Intel Xeon).", "r²SCAN+rVV10 single points in our DFT code, with a search for lower electronic states and Bader charges (95 atoms): 2,781 s on 8 vCPUs (AMD EPYC 9755).", "the phases, bands and saddle relaxed again in r²SCAN, in our DFT code, with steps from PET-MAD (95 atoms): 3,097 s on 8 vCPUs (AMD EPYC 9755).", "tighter r²SCAN relaxations of the phases in our DFT code (95 atoms): 318 s on 8 vCPUs (AMD EPYC 9755).", "r²SCAN single points in our DFT code, with a search for lower electronic states (95 atoms): 1,049 s on 8 vCPUs (AMD EPYC 9755).", "the phases, bands and saddle relaxed again in PBEsol, in our DFT code, with steps from PET-MAD (95 atoms): 2,251 s on 8 vCPUs (AMD EPYC 9755).", "tighter PBEsol relaxations of the phases in our DFT code (95 atoms): 279 s on 8 vCPUs (AMD EPYC 9755).", "PBEsol single points in our DFT code, with a search for lower electronic states (95 atoms): 645 s on 8 vCPUs (AMD EPYC 9755).", "the phases, bands and saddle relaxed again in LDA, in our DFT code, with steps from PET-MAD (95 atoms): 1,882 s on 8 vCPUs (AMD EPYC 9755).", "tighter LDA relaxations of the phases in our DFT code (95 atoms): 280 s on 8 vCPUs (Intel Xeon 6975P-C).", "LDA single points in our DFT code, with a search for lower electronic states (95 atoms): 596 s on 8 vCPUs (AMD EPYC 9755).", "HSE06 single points in our DFT code, with a search for lower electronic states (95 atoms): 82 s on one H100."]}